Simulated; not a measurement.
{"formula": "Sr2CaRh2", "space_group": "Immm", "property": "optical response and colour of a metal", "method": {"name": "r²SCAN", "program": "dft", "known_error": "In our tests on 21 metals, its reflectance near 633 nm missed the measured one by 4 percentage points in the median, but by 19 to 28 in copper, TiN and AuAl₂, and in an earlier test by 38 in VN."}, "notes": ["The spectrum is that of independent particles, without local fields or spin–orbit coupling. The free electrons' damping isn't calculated, but taken as 0.1 eV. The transitions between bands are smeared by 0.1 eV, and their lifetimes, which would smooth peaks and dips, are left out.", "A reflectance is a flat surface's at normal incidence, and the colour is that of its mirror reflection in daylight. They and ε are means over polarisations. The film is free-standing and has that mean ε, and the sunlight is AM1.5G. The sphere is far smaller than the wavelength, and a value for a range is a mean over photon energy. The dip is the lowest clear local minimum from 390 to 750 nm, and its place is only rough.", "The lowest plasmon is taken as the first energy at which ε₁ rises through zero with an ε₂ under 2, or under 5 if that zero is sharp. The strongest peak of energy loss can lie far higher."], "values": {"unscreened_plasma_energy_of_free_electrons_eV": 3.36, "least_unscreened_plasma_energy_over_polarisations_eV": 2.81, "polarisation_of_plasmon_and_onset": "along b", "lowest_plasmon_eV": 6.79, "interband_onset_eV": null, "reflectance_percent": {"450 nm": 44, "550 nm": 45, "633 nm": 44, "650 nm": 45}, "permittivity_at_633_nm": {"ε1": 1.8, "ε2": 13}, "dip_in_reflectance": {"wavelength_nm": 480, "reflectance_percent": 42}, "interband_ε2": {"0.5 eV": 26, "0.75 eV": 15, "1 eV": 14, "1.25 eV": 16, "1.5 eV": 15, "2 eV": 13, "3 eV": 13, "5 eV": 3.5}, "colour_CIELAB": {"L*": 72, "a*": 0, "b*": 0, "C*": 0}, "sunlight_absorbed_by_an_opaque_piece_percent": 51, "daylight_through_a_10_nm_film_percent": 34, "width_of_hyperbolic_range_eV": 0.0, "absorption_of_a_small_sphere_in_water_um2_per_um3": {"400 to 700 nm": 18, "700 to 1350 nm": 8.0}, "mean_interband_ε2_from_800_to_2500_nm": 16}, "structure": {"cell": {"a": 4.45, "b": 6.36, "c": 9.431}, "sites": [["Sr", "4i", 0, 0, 0.3042], ["Ca", "2b", 0, 0.5, 0.5], ["Rh", "4g", 0, 0.2931, 0]], "relaxed_in": "r²SCAN", "starting_structure": "a calculated one from the Alexandria database"}, "ground_state": {"method": "r²SCAN", "program": "dft", "energy_above_hull_meV_per_atom": 59, "magnetic_order": "none"}, "notes_on_the_results": {"notes": ["The free electrons' plasma energy is 3.36 eV (2.8 along a, 4.1 along b and 3.0 along c). The plasmon is given for light polarised along b, where the crystal conducts best. That polarisation's ε₁ first rises through zero at 1.53 eV, but with an ε₂ of 9.8 that is too damped to count as a plasmon. The lowest zero that is sharp, or has little loss, is the plasmon at 6.79 eV. By axis, the lowest plasmons are: none under 8 eV (a zero at 0.64 eV is too damped) along a, 6.79 eV (a zero at 1.53 eV is too damped) along b and 6.88 eV (a zero at 0.67 eV is too damped) along c.", "Up to 8 eV, the mean ε₂ of the transitions between bands has a local peak of 14 at 2.9 eV. For light polarised along b, the ε₂ of the transitions between bands is already over 1 at 0.3 eV, the lowest energy that is looked at, so no onset is given. A clear window, in which it stays under 1 just above the plasmon, is looked for only where the plasmon lies under 5 eV.", "At 633 nm, depending on the polarisation, it reflects 42% along a, 49% along b and 42% along c, a contrast of 7 points.", "The absorption of a small sphere of it in water has no strong, clear peak between 0.5 and 5 eV, but rises to 139 μm² per μm³ by 5 eV. The sphere's plasmon needs ε₁ near −3.5 and a small ε₂.", "From 6.80 eV to 8 eV, the highest that is looked at, ε₁ is negative for one polarisation and positive for another, and that is the widest of several such stretches. But to count as hyperbolic it has to be larger in size than ε₂ in both, and no such range is 0.05 eV wide. Within that stretch it comes nearest at 7.03 eV, where ε is −0.35 + 1.8i along a, 0.19 + 1.5i along b and 0.35 + 1.8i along c."]}, "run_times": {"this_property": ["r²SCAN single point with independent-particle optics (5 atoms, 540 k-points, 270-point k-mesh for the optics, 96 bands, k·p interpolation between the k-points): 59 s on 4 vCPUs (AMD EPYC)."]}}